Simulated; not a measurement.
{"formula": "Y2CuSi", "space_group": "Amm2", "property": "optical response and colour of a metal", "method": {"name": "r²SCAN", "program": "dft", "known_error": "In our tests on 21 metals, its reflectance near 633 nm missed the measured one by 4 percentage points in the median, but by 19 to 28 in copper, TiN and AuAl₂, and in an earlier test by 38 in VN."}, "notes": ["The spectrum is that of independent particles, without local fields or spin–orbit coupling. The free electrons' damping isn't calculated, but taken as 0.1 eV. The transitions between bands are smeared by 0.1 eV, and their lifetimes, which would smooth peaks and dips, are left out.", "A reflectance is a flat surface's at normal incidence, and the colour is that of its mirror reflection in daylight. They and ε are means over polarisations. The film is free-standing and has that mean ε, and the sunlight is AM1.5G. The sphere is far smaller than the wavelength, and a value for a range is a mean over photon energy.", "r²SCAN puts the filled d bands of Cu too high, so any transitions from them begin too low, in a true metal by some tenths of an eV. These are the figures of the magnetic order that is given, and can change much with that order. The plasma energy and colour can be far off if the moments are false.", "The lowest plasmon is taken as the first energy at which ε₁ rises through zero with an ε₂ under 2, or under 5 if that zero is sharp. The strongest peak of energy loss can lie far higher. Over 8 eV ε₁ often grazes zero, so the plasmon can be many eV wide, and another zero could have counted. Its energy hasn't been tested against measurement."], "caution": "The crystal's structure or ground state is in some doubt; see the notes after the results.", "values": {"unscreened_plasma_energy_of_free_electrons_eV": 2.53, "least_unscreened_plasma_energy_over_polarisations_eV": 1.93, "polarisation_of_plasmon_and_onset": "along b", "lowest_plasmon_eV": 14.02, "interband_onset_eV": null, "reflectance_percent": {"450 nm": 37, "550 nm": 47, "633 nm": 50, "650 nm": 50}, "permittivity_at_633_nm": {"ε1": 0.36, "ε2": 16}, "interband_ε2": {"0.5 eV": 43, "0.75 eV": 32, "1 eV": 27, "1.25 eV": 21, "1.5 eV": 17, "2 eV": 15, "3 eV": 8.2, "5 eV": 8.2}, "colour_CIELAB": {"L*": 74, "a*": -2, "b*": 10, "C*": 10}, "sunlight_absorbed_by_an_opaque_piece_percent": 50, "daylight_through_a_10_nm_film_percent": 33, "width_of_hyperbolic_range_eV": 0.0, "absorption_of_a_small_sphere_in_water_um2_per_um3": {"400 to 700 nm": 21, "700 to 1350 nm": 6.8}, "mean_interband_ε2_from_800_to_2500_nm": 27}, "structure": {"cell": {"a": 4.074, "b": 4.068, "c": 10.715}, "sites": [["Y", "2a", 0, 0, 0], ["Y", "2b", 0.5, 0, 0.2796], ["Cu", "2a", 0, 0, 0.7041], ["Si", "2b", 0.5, 0, 0.5691]], "relaxed_in": "r²SCAN", "starting_structure": "a calculated one from the Alexandria database"}, "ground_state": {"method": "r²SCAN", "program": "dft", "energy_above_hull_meV_per_atom": 15, "magnetic_order": "ferromagnetic", "kind_of_order_is_decided_in_this_method": false}, "notes_on_the_results": {"notes": ["The free electrons' plasma energy is 2.53 eV (2.2 along a, 3.3 along b and 1.9 along c). The plasmon is given for light polarised along b, where the crystal conducts best. That polarisation's ε₁ first rises through zero at 1.15 eV, but with an ε₂ of 19 that is too damped to count as a plasmon. The lowest zero that is sharp, or has little loss, is the plasmon at 14.02 eV.", "Up to 8 eV, the mean ε₂ of the transitions between bands has local peaks of 43 at 0.5 eV and 9.1 at 5.3 eV. For light polarised along b, the ε₂ of the transitions between bands is already over 1 at 0.3 eV, the lowest energy that is looked at, so no onset is given. A clear window, in which it stays under 1 just above the plasmon, is looked for only where the plasmon lies under 5 eV.", "At 633 nm, by axis, ε is −1.8 + 14i along a, 1.3 + 15i along b and 1.6 + 18i along c. Depending on the polarisation, it reflects 50% along a, 48% along b and 51% along c, a contrast of 3 points.", "The absorption of a small sphere of it in water has no strong, clear peak between 0.5 and 5 eV, but rises to 44 μm² per μm³ by 5 eV. The sphere's plasmon needs ε₁ near −3.5 and a small ε₂.", "From 0.3 eV, the lowest energy that is looked at, to 1.15 eV, ε₁ is negative for one polarisation and positive for another, and that is the widest of several such stretches. But to count as hyperbolic it has to be larger in size than ε₂ in both, and no such range is 0.05 eV wide. Within that stretch it comes nearest at 0.33 eV, where ε is 5.4 + 63i along a, −42 + 60i along b and 25 + 37i along c.", "The remaining notes are on the crystal's structure and ground state.", "The magnetic order is undecided, since the lowest states are too close to rank with confidence. DFT often gives a metal weak moments that the real one lacks, so this one's may not be real."]}, "run_times": {"this_property": ["r²SCAN single point with independent-particle optics (4 atoms, 2,304 k-points, 36 empty bands, k·p interpolation between the k-points, spin-polarised): 12 min on 16 vCPUs (AMD EPYC)."]}}